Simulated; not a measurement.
{"formula": "KNdSiS4", "space_group": "P2_1", "property": "Pockels effect", "method": {"name": "r²SCAN perturbation theory for χ⁽²⁾, the Raman tensors and the Born charges, and r²SCAN+rVV10 finite displacements for the vibrations at Γ, in a clamped cell at 0 K and at low optical frequency", "program": "Our DFT code, with our own scripts for combining those by Veithen, Gonze and Ghosez's formula", "known_error": "In our tests on ten bulk crystals with gaps over 1.5 eV in r²SCAN, a main entry was typically 16% from the measured one and 0.6 to 1.3 times it, but three or four times off against films of AlN and GaN, and other entries were rougher."}, "notes": ["r is in Voigt's notation, with x along a, y along b and z normal to both. Symmetry gives the entries that aren't listed, and all change sign in the inverted crystal.", "Each largest value is over all polarisations of the light and directions of the field. The field's sense, which isn't given, is the one that makes r positive, and its parts' signs follow that.", "A field E changes the refractive index n by −n³rE/2.", "The electrons' and the ions' parts are given for the six largest entries only.", "The tests that give the known error had no compound of Nd.", "The remaining notes are on the crystal's structure and ground state.", "Nd is calculated as trivalent, with its 4f electrons held in the core, so their moment and levels are left out. Its PAW file is pslibrary's, regenerated with an added f projector that was set by agreement with VASP.", "The gap in r²SCAN+rVV10 is usually too narrow, but the 4f levels that are left out, above all Pr's and Tb's, can really lie inside a wide gap, and make the real one narrower still."], "caution": "Some of these results are doubtful; see the notes after them.", "structure": {"cell": {"a": 6.491, "b": 6.612, "c": 8.554, "beta": 107.76}, "sites": [["K", "2a", 0.2244, 0, 0.433], ["Nd", "2a", 0.2708, 0.0147, 0.9488], ["Si", "2a", 0.2849, 0.487, 0.1857], ["S", "2a", 0.0904, 0.4865, 0.3411], ["S", "2a", 0.0971, 0.4497, 0.9353], ["S", "2a", 0.4817, 0.7502, 0.2187], ["S", "2a", 0.4829, 0.75, 0.7674]], "relaxed_in": "r²SCAN+rVV10", "starting_structure": "a calculated one from the Open Quantum Materials Database"}, "values": {"largest_r_pm_per_V": 1.83, "largest_n3r_pm_per_V": 16.8, "largest_n3r_over_the_permittivity_along_the_field_pm_per_V": 1.48, "of_the_largest_r": {"light_polarised": "at θ = 44° from z and φ = 180° from x", "field": "along b", "electrons_part_pm_per_V": 0.47, "ions_part_pm_per_V": 1.36, "clamped_permittivity_along_the_field": 11.4, "vibrations_that_give_most": [{"frequency_cm-1": 91, "part_pm_per_V": 0.84, "kinetic_energy": "60% on Nd, 27% on S and 11% on K"}, {"frequency_cm-1": 83, "part_pm_per_V": 0.65, "kinetic_energy": "53% on S, 29% on Nd and 12% on K"}]}, "of_the_largest_n3r": {"light_polarised": "at θ = 57° from z and φ = 180° from x", "field": "along b", "refractive_index": 2.122, "r_pm_per_V": 1.76, "electrons_part_pm_per_V": 0.44, "ions_part_pm_per_V": 1.32, "vibrations_that_give_most": [{"frequency_cm-1": 83, "part_pm_per_V": 0.72, "kinetic_energy": "53% on S, 29% on Nd and 12% on K"}, {"frequency_cm-1": 91, "part_pm_per_V": 0.68, "kinetic_energy": "60% on Nd, 27% on S and 11% on K"}]}, "r_pm_per_V": {"r22": -1.17, "r32": 1.13, "r12": 1.09, "r52": -0.72, "r43": 0.43, "r61": 0.28, "r63": -0.17, "r41": -0.09}, "electrons_parts_pm_per_V": {"r22": -0.53, "r32": 0.42, "r12": 0.3, "r52": -0.1, "r43": 0.35, "r61": 0.32}, "ions_parts_pm_per_V": {"r22": -0.64, "r32": 0.71, "r12": 0.78, "r52": -0.61, "r43": 0.08, "r61": -0.05}, "refractive_indices_for_light_polarised": {"at θ = 3° from z and φ = 0° from x": 1.94, "along b": 2.142, "at θ = 87° from z and φ = 180° from x": 2.198}}, "ground_state": {"method": "r²SCAN+rVV10", "program": "our DFT code", "energy_above_hull_meV_per_atom": 0, "magnetic_order_without_4f_moments": "none"}, "notes_on_the_results": {"notes": ["The electrons' response keeps r²SCAN's own gap, which is about 3.0 eV on its k-mesh, though a mesh can miss the band edges. The cell is clamped, as above its acoustic resonances, so the part that a piezoelectric strain adds is left out.", "The ratio of n³r to the clamped permittivity along the field is largest for about the same light and field as n³r. That permittivity is 11.4.", "The k-points, the basis and the real-space grids leave an error of up to about 26% of the largest entry of χ⁽²⁾ or of the Raman tensors. That is the program's own bound, whose part from the k-points was 2 to 25 times the true error in our tests."]}, "run_times": {"this_property": ["Our DFT code, r²SCAN DFPT Raman tensors and χ⁽²⁾ with their ground state, 2 runs (14 atoms, 4×4×4 k-mesh for the field's response in a reduced basis): 8.2 min (18 k-points) and 8.9 min (48 k-points) on 16 vCPUs (Intel Xeon).", "Our DFT code, r²SCAN+rVV10 finite-difference Γ-point phonons with their ground state (14 atoms, 24 k-points): 30 min on 16 vCPUs (Intel Xeon).", "Our DFT code, r²SCAN DFPT permittivity and Born charges with their ground state (14 atoms, 24 k-points, 32-point k-mesh for the field's response in a reduced basis, 6×6×6 k-mesh for the sum of the electric susceptibility): 86 s on 16 vCPUs (AMD EPYC).", "Together these used 13 vCPU-hours."]}}